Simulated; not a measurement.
{"formula": "Mg2Pd4AuTe", "space_group": "R-3m", "property": "Bader charges", "method": {"name": "r²SCAN, with Bader's analysis of the density", "program": "our DFT code", "known_error": "In our tests on over 100 crystals, our DFT code's and VASP's mean charges of an element differed by 0.01 e in the median, and by about 0.3 e at most, in perchlorates, where our DFT code's match a calculation with all the electrons."}, "notes": ["Sites are numbered by element in the order of the structure's list, and are given only where an element's atoms differ by 0.05 e or more.", "A Bader charge is not an oxidation state: in a salt it's usually smaller, and in an alloy it also counts how the atoms share the space.", "Our own script averages the atoms' charges, and gives any maximum of the density on a bond between two like atoms of a non-metal or metalloid to those atoms.", "Electrons between the atoms, as in an electride, count as an atom's unless the density has a maximum there.", "The values leave out spin–orbit coupling."], "values": {"mean_charges_e": {"Mg": 1.61, "Pd": -0.64, "Au": -0.61, "Te": -0.05}, "charges_of_unlike_sites_e": {"Pd1": -0.58, "Pd2": -0.71}, "mean_basin_volumes_Å3": {"Mg": 5.7, "Pd": 20.0, "Au": 21.0, "Te": 21.5}}, "structure": {"cell": {"a": 4.553, "c": 22.343}, "sites": [["Mg", "6c", 0, 0, 0.2582], ["Pd", "6c", 0, 0, 0.128], ["Pd", "6c", 0, 0, 0.3771], ["Au", "3a", 0, 0, 0], ["Te", "3b", 0, 0, 0.5]], "relaxed_in": "r²SCAN", "starting_structure": "a calculated one from the Alexandria database"}, "ground_state": {"method": "r²SCAN", "program": "our DFT code", "energy_above_hull_meV_per_atom": 89, "magnetic_order": "none"}, "run_times": {"this_property": ["Our DFT code, r²SCAN single point with Bader charges (8 atoms, 864 k-points): 23 s on 4 vCPUs (AMD EPYC)."]}}